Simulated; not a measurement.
{"material": "ZrO2 with Nd on 6.25% of the cation sites and compensating vacancies on 1.56% of the O sites, as a (001) film at -2% biaxial strain", "series": ["ZrO2 with 2 X on cation sites and 1 anion vacancy, in a cell of 32 formula units, as a (001) film at -2% strain: the element X changes", "Fluorite oxides with 2 Nd on cation sites and 1 anion vacancy, in a cell of 32 formula units, as a (001) film at -2% strain: the host changes", "ZrO2 with 2 Nd on cation sites and 1 anion vacancy, in a cell of 32 formula units, as a (001) film: the strain changes"], "method": "Plane-wave PAW DFT in our DFT code, with static nuclei, in a neutral periodic cell of 32 formula units, Zr30Nd2O63. Structures were searched with the learned potential PET-MAD, which also proposed the steps, and relaxed on r²SCAN+rVV10's forces at the k-point (¼, ¼, ¼). Values in r²SCAN, PBEsol and LDA are each relaxed again in that functional, on its own lattice, and HSE06's are single points on the r²SCAN+rVV10 structures. Energies, gaps and charges are taken on four k-points that include Γ, after a search for lower electronic states, which also tries spin in the main method, and in the others if the gap is narrow. A gap is between the last filled and the first empty level there, a defect's included. The smooth cutoff is centred at 570 eV, or 510 eV in HSE06. The film is a bulk cell with no surfaces, whose plane is held at this strain from the same composition's stress-free polar phase (positive is tensile). It can stretch and shear out of that plane. The polar phase's long axis is a, its polar and spacer layers alternate along b, and its polar axis is c. Space groups are those of the pure oxides. The starting state was tested for a plateau by relaxing its atoms further, towards 0.001 eV/Å, and then its cell if they moved, and any fall of over 0.5 meV per formula unit was kept. The reversed states and any minimum on a route weren't tested so. The cations are in one fixed quasi-random arrangement. The 4f shell of Nd is held in the core. Coordinations are Hoppe's effective ones, with their weighted bond lengths. The dopants' and vacancies' sites aren't searched again in the reversed state, so it can differ in energy. Uniform reversal is a climbing elastic band on which the rows of anions along c are held in step, as is the ions' net shift along a and b. The atoms are otherwise free. A barrier is its top over the starting state. That top wasn't tested for a second unstable direction, so a lower way may lie beside it. The polarisation is half the charge that a reversal moves along c, by Berry phases. Those phases, and the images' and the reversed state's energies, are at (¼, ¼, ¼). The steepest slope is the field along c at which the band's own path would run downhill throughout. Nothing is relaxed in a field, so it only estimates the intrinsic coercive field. Real films switch by nuclei and moving walls, at lower fields. The free path holds no atoms, and its barrier depends on the cell's size. It was searched with PET-MAD, on which its way between the saddles rests. The other methods have only the saddle that is highest in the main one.", "known_errors": ["The checks against measurements give mean differences, for r²SCAN+rVV10 unless another method is named. Our marks were set beforehand. A value's is in brackets, and changes between compositions or stresses have to be within 50% of their size, with 80% going the right way.", "The polarisation by the tetragonal route, against spontaneous ones inferred from Y-doped HfO2 films: 12% off on 3 values (mark 20%). This met our marks.", "That polarisation, against √3 times the remanent one of (111) HfO2 films with Ce, Y or Zr: 2.1 times as large on 5 values (mark 20%); the changes are 46% off; 2 of 2 go the right way. This missed our marks. A remanent value counts only the part of a film that is polar and switches.", "The steepest slope of a uniform reversal's energy against its polarisation, on the route where it's least, against the coercive fields along c of (111) HfO2 films with Ce, Y or Zr: 7.7 times as large on 5 values (mark 50%). This missed our marks. Films switch by nuclei and moving walls.", "Barriers have no measured values. Other dopants weren't checked, nor the effects of vacancies or strain.", "VASP's r²SCAN+rVV10 differs by 4% on 22 barriers (of 74 meV per formula unit on average).", "In undoped crystals, on 24 barriers (of 106 meV per formula unit on average), the differences from the RPA are 5% for r²SCAN+rVV10, 7% for r²SCAN, 5% for PBEsol, 9% for LDA and 12% for HSE06.", "The free path is searched twice, the second time harder, and the lower sound one is kept. ", "Our DFT code warns that the Berry phases' mesh is coarse, but 2×2×4 k-points changed 15 polarisations by 0.3% at most.", "Another quasi-random arrangement of the dopants changed 48 uniform barriers by 11% on average, and 37 meV per formula unit at most."], "doubts": ["Some of these results are doubtful; see the notes after them."], "starting_state": {"r²SCAN+rVV10": {"a_b_c_A": [5.189, 4.982, 5.192], "angles_deg": [89.7, 90.0, 90.0], "volume_per_cation_site_A3": 33.55, "by_element": {"Nd": {"coordination": 6.5, "bond_A": 2.34, "bader_charge_e": 2.2}, "Zr": {"coordination": 6.7, "bond_A": 2.129, "bader_charge_e": 2.68}, "O": {"coordination": 3.3, "bond_A": 2.133, "bader_charge_e": -1.35}}, "mean_anion_shifts_from_fluorite_A": {"tetragonal_along_a": 0.338, "polar_along_c": 0.291, "antipolar_along_c": 0.287}, "mean_stress_in_the_plane_GPa": -8.9}, "gap_eV": {"r²SCAN+rVV10": 3.81, "HSE06": 4.88}}, "uniform_reversal": {"by the tetragonal structure": {"motion": "The threefold oxygens go back through their fluorite sites, and the same layers end polar.", "barrier_meV_per_formula_unit": {"r²SCAN+rVV10": 41.1, "r²SCAN": 42.3, "PBEsol": 34.7, "HSE06": 37.2}, "polarisation_uC_per_cm2": {"r²SCAN+rVV10": 51.1, "r²SCAN": 50.4, "PBEsol": 50.3}, "steepest_slope_as_a_field_there_and_back_MV_per_cm": {"r²SCAN+rVV10": [8.4, 3.8], "r²SCAN": [8.3, 3.4], "PBEsol": [7.5, 3.9]}, "reversed_state's_energy_meV_per_formula_unit": {"r²SCAN+rVV10": 34.6, "r²SCAN": 33.2, "PBEsol": 30.0}, "r²SCAN+rVV10": {"band": "It began as a straight one by the undistorted tetragonal structure, since a band by way of the relaxed tetragonal minimum was higher.", "anions'_mean_travel_against_the_cations_A": 0.53, "effective_charge_of_an_anion_over_that_travel_e": -2.05, "images": {"charge_switched_uC_per_cm2": [0.0, 6.8, 13.6, 21.0, 29.1, 38.4, 48.9, 60.0, 70.8, 79.8, 86.5, 95.2, 102.1], "energy_meV_per_formula_unit": [0.0, 5.0, 16.4, 27.4, 31.3, 26.5, 18.8, 18.8, 29.2, 38.5, 41.0, 37.2, 34.6], "largest_force_left_eV_per_A": 0.07}}, "top": {"r²SCAN+rVV10": {"a_b_c_A": [5.189, 4.982, 5.193], "angles_deg": [91.1, 89.9, 90.0], "volume_per_cation_site_A3": 33.55, "by_element": {"Nd": {"coordination": 6.9, "bond_A": 2.326, "bader_charge_e": 2.2}, "Zr": {"coordination": 6.6, "bond_A": 2.13, "bader_charge_e": 2.69}, "O": {"coordination": 3.3, "bond_A": 2.138, "bader_charge_e": -1.35}}, "mean_anion_shifts_from_fluorite_A": {"tetragonal_along_a": 0.278, "polar_along_c": -0.153, "antipolar_along_c": -0.123}, "mean_stress_in_the_plane_GPa": -9.5}, "gap_eV": {"r²SCAN+rVV10": 3.88, "HSE06": 4.96}}}, "with the layers changing roles": {"motion": "The spacer layers turn polar as the polar ones turn into spacers. Halfway is the Pbcn structure, or the tetragonal one where the antipolar shift vanishes.", "barrier_meV_per_formula_unit": {"r²SCAN+rVV10": 40.2, "r²SCAN": 39.0, "PBEsol": 35.1, "HSE06": 35.3}, "polarisation_uC_per_cm2": {"r²SCAN+rVV10": 52.4, "r²SCAN": 50.6, "PBEsol": 52.0}, "steepest_slope_as_a_field_there_and_back_MV_per_cm": {"r²SCAN+rVV10": [8.8, 4.4], "r²SCAN": [8.6, 3.2], "PBEsol": [8.0, 4.3]}, "reversed_state's_energy_meV_per_formula_unit": {"r²SCAN+rVV10": 31.6, "r²SCAN": 29.9, "PBEsol": 29.0}, "antipolar_shift_near_halfway_A": {"r²SCAN+rVV10": 0.02, "r²SCAN": 0.02, "PBEsol": 0.02}, "r²SCAN+rVV10": {"anions'_mean_travel_against_the_cations_A": 0.545, "effective_charge_of_an_anion_over_that_travel_e": -2.05, "images": {"charge_switched_uC_per_cm2": [0.0, 5.0, 10.6, 16.8, 23.4, 28.5, 39.8, 51.1, 64.3, 72.3, 79.3, 83.8, 93.0, 99.2, 104.9], "energy_meV_per_formula_unit": [0.0, 2.9, 11.4, 22.7, 30.9, 32.6, 26.2, 17.6, 23.6, 33.8, 39.5, 40.2, 37.6, 33.9, 31.6], "largest_force_left_eV_per_A": 0.06}}, "top": {"r²SCAN+rVV10": {"a_b_c_A": [5.189, 4.982, 5.194], "angles_deg": [90.0, 90.8, 90.0], "volume_per_cation_site_A3": 33.56, "by_element": {"Nd": {"coordination": 7.0, "bond_A": 2.338, "bader_charge_e": 2.2}, "Zr": {"coordination": 6.5, "bond_A": 2.128, "bader_charge_e": 2.69}, "O": {"coordination": 3.3, "bond_A": 2.136, "bader_charge_e": -1.35}}, "mean_anion_shifts_from_fluorite_A": {"tetragonal_along_a": 0.28, "polar_along_c": -0.139, "antipolar_along_c": 0.141}, "mean_stress_in_the_plane_GPa": -9.8}, "gap_eV": {"r²SCAN+rVV10": 3.9, "HSE06": 5.0}}}, "across the cation planes": {"motion": "The threefold oxygens go on through a plane of cations, by the Pbcm structure. That moves charge the opposite way to the other two routes.", "barrier_meV_per_formula_unit": {"r²SCAN+rVV10": 116.5, "r²SCAN": 123.8, "PBEsol": 119.2, "LDA": 122.7, "HSE06": 140.7}, "polarisation_uC_per_cm2": {"r²SCAN+rVV10": 64.1, "r²SCAN": 65.4, "PBEsol": 65.1, "LDA": 66.3}, "steepest_slope_as_a_field_there_and_back_MV_per_cm": {"r²SCAN+rVV10": [15.1, 13.3], "r²SCAN": [15.5, 14.0], "PBEsol": [15.3, 13.9], "LDA": [16.5, 14.8]}, "reversed_state's_energy_meV_per_formula_unit": {"r²SCAN+rVV10": 3.9, "r²SCAN": 3.9, "PBEsol": 3.3, "LDA": 3.2}, "r²SCAN+rVV10": {"anions'_mean_travel_against_the_cations_A": 0.694, "effective_charge_of_an_anion_over_that_travel_e": -1.97, "images": {"charge_switched_uC_per_cm2": [0.0, 8.0, 18.0, 30.2, 45.4, 62.2, 79.9, 95.8, 109.4, 120.3, 128.2], "energy_meV_per_formula_unit": [0.0, 7.4, 36.3, 70.7, 102.7, 116.4, 103.9, 72.5, 35.1, 10.7, 3.9], "largest_force_left_eV_per_A": 0.03}}, "top": {"r²SCAN+rVV10": {"a_b_c_A": [5.189, 4.982, 5.145], "angles_deg": [90.8, 89.9, 90.0], "volume_per_cation_site_A3": 33.25, "by_element": {"Nd": {"coordination": 6.4, "bond_A": 2.357, "bader_charge_e": 2.19}, "Zr": {"coordination": 6.0, "bond_A": 2.11, "bader_charge_e": 2.67}, "O": {"coordination": 3.0, "bond_A": 2.105, "bader_charge_e": -1.34}}, "mean_anion_shifts_from_fluorite_A": {"tetragonal_along_a": 0.358, "polar_along_c": 0.623, "antipolar_along_c": 0.622}, "mean_stress_in_the_plane_GPa": -7.0}, "gap_eV": {"r²SCAN+rVV10": 3.73, "HSE06": 4.8}}}}, "easiest_uniform_route": {"r²SCAN+rVV10": "with the layers changing roles or by the tetragonal structure (within 2 meV)", "r²SCAN": "with the layers changing roles", "PBEsol": "by the tetragonal structure or with the layers changing roles (within 2 meV)", "HSE06": "with the layers changing roles or by the tetragonal structure (within 2 meV)"}, "lowest_free_path_found": {"search": "PET-MAD relaxed 14 paths, towards 3 reversed states. The one that was kept, by its r²SCAN+rVV10 top, began as the route across the cation planes, taken by single rows of oxygen. It has 9 high summits in PET-MAD, of which r²SCAN+rVV10 refined 2.", "barrier_meV_per_formula_unit": {"r²SCAN+rVV10": 27.3, "r²SCAN": 32.4, "PBEsol": 29.7, "LDA": 29.7}, "PET-MAD": {"deepest_well_on_the_way_under_both_polar_states_meV_per_formula_unit": 22}, "r²SCAN+rVV10": {"barrier_eV_per_cell": 0.87, "barrier_over_the_lowest_uniform_one": 0.68, "rows_of_oxygen_at_the_top": {"under a fifth of the way": 3, "on their way": 5, "over four fifths of the way": 0}}, "top": {"r²SCAN+rVV10": {"a_b_c_A": [5.189, 4.982, 5.177], "angles_deg": [90.3, 90.1, 90.0], "volume_per_cation_site_A3": 33.45, "by_element": {"Nd": {"coordination": 6.5, "bond_A": 2.363, "bader_charge_e": 2.2}, "Zr": {"coordination": 6.5, "bond_A": 2.129, "bader_charge_e": 2.67}, "O": {"coordination": 3.3, "bond_A": 2.13, "bader_charge_e": -1.34}}, "mean_anion_shifts_from_fluorite_A": {"tetragonal_along_a": 0.353, "polar_along_c": 0.495, "antipolar_along_c": 0.498}, "mean_stress_in_the_plane_GPa": -6.6}, "gap_eV": {"r²SCAN+rVV10": 4.0, "HSE06": 5.1}}}, "changes": {"from": "ZrO2 with Nd on 6.25% of the cation sites and compensating vacancies on 1.56% of the O sites, as a (001) film at 0% biaxial strain", "the barrier to uniform reversal by the tetragonal structure, in meV per formula unit": {"r²SCAN+rVV10": 1.7, "r²SCAN": 4.5, "PBEsol": -2.0, "HSE06": -0.2, "methods_agree_on_the_sign": "too close to tell among these, but there is no value in LDA"}, "the barrier to uniform reversal with the layers changing roles, in meV per formula unit": {"r²SCAN+rVV10": 4.9, "r²SCAN": 7.3, "PBEsol": 2.0, "HSE06": 3.2, "methods_agree_on_the_sign": "too close to tell among these, but there is no value in LDA"}, "the barrier to uniform reversal across the cation planes, in meV per formula unit": {"r²SCAN+rVV10": -11.1, "r²SCAN": -15.4, "PBEsol": -11.4, "LDA": -5.8, "HSE06": -17.0, "methods_agree_on_the_sign": "yes"}, "the barrier on the lowest free path found, in meV per formula unit": {"r²SCAN+rVV10": 2.3, "r²SCAN": 10.3, "PBEsol": 7.0, "LDA": 5.7, "methods_agree_on_the_sign": "yes", "note": "The two paths lead to different reversed states, by different routes, which the methods can rank differently."}, "the polarisation that reverses by the tetragonal structure, in μC/cm²": {"r²SCAN+rVV10": 4.5, "r²SCAN": 5.7, "PBEsol": 2.9, "methods_agree_on_the_sign": "yes among these, but there is no value in LDA"}, "the polarisation that reverses across the cation planes, in μC/cm²": {"r²SCAN+rVV10": -1.7, "r²SCAN": -2.1, "PBEsol": -1.1, "LDA": 0.2, "methods_agree_on_the_sign": "too close to tell"}}, "r²SCAN+rVV10_structure_at_the_top_with_the_layers_changing_roles": {"cell_A": [[10.378, 0.0, 0.0], [0.0, 9.963, 0.0], [-0.144, -0.006, 10.386]], "fractional_positions": {"Nd": "0.0000 0.9935 0.0299; 0.2445 0.4978 0.2694", "Zr": "0.0098 0.9988 0.5282; 0.9842 0.2589 0.2814; 0.9939 0.2601 0.7794; 0.0025 0.5020 0.0202; 0.0187 0.4911 0.5294; 0.9853 0.7559 0.2833; 0.9916 0.7533 0.7716; 0.2352 0.9943 0.2862; 0.2393 0.9892 0.7758; 0.2397 0.2310 0.0044; 0.2667 0.2576 0.5291; 0.2420 0.4972 0.7829; 0.2613 0.7627 0.0336; 0.2642 0.7564 0.5297; 0.5037 0.0114 0.0314; 0.5163 0.9964 0.5340; 0.4983 0.2459 0.2824; 0.4927 0.2619 0.7821; 0.5079 0.5195 0.0116; 0.5117 0.4992 0.5275; 0.4924 0.7648 0.2834; 0.4893 0.7657 0.7818; 0.7431 0.0037 0.2771; 0.7440 0.9924 0.7800; 0.7545 0.2477 0.0201; 0.7629 0.2591 0.5320; 0.7313 0.4986 0.2759; 0.7446 0.4960 0.7762; 0.7568 0.7530 0.0228; 0.7628 0.7558 0.5250", "O": "0.1631 0.1097 0.1353; 0.0774 0.1037 0.3707; 0.1747 0.1045 0.6199; 0.1093 0.1215 0.8776; 0.0948 0.3583 0.1427; 0.1352 0.3557 0.4095; 0.1166 0.3624 0.6557; 0.1369 0.3695 0.8991; 0.1646 0.6002 0.0910; 0.0825 0.6099 0.3788; 0.1743 0.6070 0.6253; 0.0813 0.5995 0.8573; 0.1184 0.8481 0.1623; 0.1398 0.8659 0.4091; 0.1095 0.8666 0.6521; 0.1414 0.8561 0.8942; 0.4020 0.1775 0.1170; 0.3334 0.1491 0.3707; 0.4265 0.1504 0.6239; 0.3511 0.1340 0.8701; 0.3993 0.3837 0.3997; 0.3637 0.3927 0.6539; 0.3836 0.3831 0.9138; 0.4067 0.6419 0.1340; 0.3419 0.6580 0.3830; 0.4253 0.6491 0.6283; 0.3490 0.6395 0.8826; 0.3598 0.9019 0.1520; 0.3927 0.8973 0.4042; 0.3639 0.8910 0.6539; 0.3874 0.8886 0.9057; 0.6422 0.1325 0.1425; 0.5882 0.1042 0.3820; 0.6734 0.1065 0.6281; 0.6017 0.1274 0.8882; 0.5600 0.3926 0.1556; 0.6450 0.3609 0.3963; 0.6117 0.3624 0.6483; 0.6365 0.3793 0.8997; 0.6588 0.6189 0.1243; 0.5814 0.6090 0.3744; 0.6751 0.6019 0.6187; 0.6015 0.6271 0.8736; 0.6011 0.8808 0.1526; 0.6422 0.8659 0.4021; 0.6138 0.8621 0.6558; 0.6334 0.8806 0.9077; 0.8850 0.1414 0.1466; 0.8346 0.1445 0.3877; 0.9224 0.1484 0.6295; 0.8497 0.1319 0.8846; 0.8361 0.3884 0.1472; 0.8890 0.3934 0.4033; 0.8665 0.3905 0.6555; 0.8861 0.3749 0.9024; 0.9162 0.6463 0.1232; 0.8262 0.6500 0.3651; 0.9217 0.6482 0.6137; 0.8448 0.6285 0.8824; 0.8460 0.8778 0.1575; 0.8906 0.8897 0.4025; 0.8599 0.8913 0.6476; 0.8783 0.8699 0.8892"}}, "notes_on_the_results": {"doubts": ["In LDA, the reversed state of the route by the tetragonal structure relaxed to a structure nearer to the tetragonal phase. It ended 0.14 Å rms from the pure tetragonal phase, with 0 atoms over 0.7 Å from its sites, and 10% of the way to the polar phase.", "In LDA, the reversed state of the route with the layers changing roles relaxed to a structure nearer to the tetragonal phase. It ended 0.14 Å rms from the pure tetragonal phase, with 0 atoms over 0.7 Å from its sites, and 10% of the way to the polar phase."]}, "run_times": ["tighter r²SCAN+rVV10 relaxations of the phases in our DFT code, 6 runs (95 atoms): 53 to 113 s each on 8 vCPUs (AMD EPYC 9755, Intel Xeon).", "one route's r²SCAN+rVV10 relaxations and elastic bands in our DFT code, with starts and steps from PET-MAD, 4 runs (95 atoms): 684 to 1,765 s each on 8 vCPUs (AMD EPYC 9755).", "a search for paths with PET-MAD, and its r²SCAN+rVV10 saddles in our DFT code, 2 runs (95 atoms): 1,269 to 3,644 s each on 16 vCPUs (AMD EPYC 9755, Intel Xeon 6975P-C).", "r²SCAN+rVV10 single points in our DFT code, with a search for lower electronic states and Bader charges (95 atoms): 1,719 s on 8 vCPUs (AMD EPYC 9755).", "the phases, bands and saddle relaxed again in r²SCAN, in our DFT code, with steps from PET-MAD (95 atoms): 2,185 s on 8 vCPUs (AMD EPYC 9755).", "tighter r²SCAN relaxations of the phases in our DFT code (95 atoms): 348 s on 8 vCPUs (AMD EPYC 9755).", "r²SCAN single points in our DFT code, with a search for lower electronic states (95 atoms): 839 s on 8 vCPUs (AMD EPYC 9755).", "the phases, bands and saddle relaxed again in PBEsol, in our DFT code, with steps from PET-MAD (95 atoms): 1,726 s on 8 vCPUs (AMD EPYC 9755).", "tighter PBEsol relaxations of the phases in our DFT code (95 atoms): 293 s on 8 vCPUs (AMD EPYC 9755).", "PBEsol single points in our DFT code, with a search for lower electronic states (95 atoms): 609 s on 8 vCPUs (AMD EPYC 9755).", "the phases, bands and saddle relaxed again in LDA, in our DFT code, with steps from PET-MAD (95 atoms): 1,113 s on 8 vCPUs (AMD EPYC 9755).", "tighter LDA relaxations of the phases in our DFT code (95 atoms): 179 s on 8 vCPUs (AMD EPYC 9755).", "LDA single points in our DFT code, with a search for lower electronic states (95 atoms): 408 s on 8 vCPUs (AMD EPYC 9755).", "HSE06 single points in our DFT code, with a search for lower electronic states (95 atoms): 62 s on one H100.", "r²SCAN+rVV10 single points in our DFT code, with a search for lower electronic states and Berry phases (95 atoms): 2,161 s on 8 vCPUs (AMD EPYC 9755).", "r²SCAN single points in our DFT code, with a search for lower electronic states and Berry phases (95 atoms): 2,511 s on 8 vCPUs (AMD EPYC 9755).", "PBEsol single points in our DFT code, with a search for lower electronic states and Berry phases (95 atoms): 1,140 s on 8 vCPUs (AMD EPYC 9755).", "LDA single points in our DFT code, with a search for lower electronic states and Berry phases (95 atoms): 389 s on 8 vCPUs (AMD EPYC 9755)."]}